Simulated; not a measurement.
{"material": "amorphous Al₆₁Ti₂₉La₁₀ oxide", "nominal_atomic_percent": {"Al": 23.06, "La": 3.78, "O": 62.19, "Ti": 10.96}, "how_its_cells_were_made": "The learned potential PET-MAD-S 1.6 cooled 6 melts of about 100 atoms (starting temperature 3200 to 3800 K) at 70 to 84 K/ps, with its pressure corrected to DFT's, to 45% of their starting temperature, and then to 300 K in a few ps. VASP, in r²SCAN+rVV10 without spin, then relaxed each glass's atoms and volume at 0 K. Springs kept the hot anions from pairing. So fast a quench leaves more disorder than a real glass has, and the composition may really crystallise or unmix.", "cell": "Number 5 of 6. One cell's values scatter about the glass's.", "atoms_in_the_cell": {"Al": 22, "La": 4, "O": 61, "Ti": 11}, "structure": {"method": "A learned potential's quench, last relaxed in r²SCAN+rVV10 by our DFT code.", "cubic_cell_side_angstrom": 10.544, "positions_angstrom": {"Al": [[8.6, 10.18, 1.17], [4.77, 6.61, 1.66], [1.97, 0.26, 8.05], [5.39, 9.72, 2.42], [10.23, 8.95, 3.39], [5.57, 1.66, 4.34], [9.09, 5.95, 4.02], [10.2, 0.81, 5.48], [4.29, 7.12, 4.04], [7.42, 5.49, 1.37], [7.04, 8.21, 10.52], [6.94, 0.56, 9.49], [4.72, 3.69, 6.39], [7.53, 0.38, 6.48], [8.29, 4.39, 9.57], [5.46, 9.04, 5.47], [3.99, 1.8, 1.88], [8.63, 8.52, 5.4], [9.86, 7.03, 0.09], [4.78, 1.12, 7.5], [1.97, 3.14, 0.39], [6.97, 2.27, 1.35]], "La": [[8.49, 3.26, 6.61], [2.64, 6.46, 9.31], [10.52, 2.33, 2.7], [2.01, 9.92, 0.92]], "O": [[9.19, 0.71, 6.94], [6.57, 0.98, 7.85], [9.55, 9.9, 4.74], [4.53, 8.14, 2.54], [5.13, 5.7, 3.14], [7.05, 7.18, 8.97], [0.23, 5.54, 3.83], [9.5, 7.58, 6.55], [4.17, 0.07, 1.51], [3.63, 0.4, 8.71], [2.96, 4.09, 6.27], [5.52, 5.32, 6.58], [6.09, 1.76, 10.41], [6.87, 3.96, 0.72], [8.98, 7.7, 3.83], [7.08, 1.55, 5.3], [10.2, 10.01, 2.0], [8.45, 2.68, 9.29], [0.27, 6.92, 9.13], [2.12, 1.69, 1.51], [0.91, 0.3, 9.43], [5.89, 7.31, 4.9], [6.72, 4.39, 8.73], [2.73, 6.15, 3.98], [7.2, 9.25, 6.05], [1.24, 8.46, 3.93], [3.88, 3.11, 0.55], [1.67, 9.54, 6.89], [3.72, 8.37, 5.2], [6.07, 9.49, 9.61], [4.46, 1.85, 5.92], [9.12, 5.13, 8.18], [6.92, 9.54, 1.5], [2.03, 3.96, 9.27], [5.74, 3.68, 4.85], [0.55, 7.17, 1.36], [8.14, 5.38, 5.41], [5.49, 10.25, 4.11], [5.77, 2.0, 2.54], [1.36, 4.38, 1.57], [3.12, 6.33, 1.17], [1.24, 0.84, 4.61], [1.67, 3.44, 4.23], [4.71, 2.91, 8.11], [4.85, 9.87, 6.95], [1.61, 6.71, 6.51], [6.34, 6.81, 0.92], [0.42, 4.61, 6.55], [10.54, 2.6, 8.01], [7.82, 5.29, 3.02], [8.44, 1.44, 1.75], [3.71, 1.83, 3.66], [4.44, 7.4, 8.06], [9.71, 2.39, 4.86], [8.85, 5.55, 0.3], [4.69, 5.32, 9.66], [3.1, 8.66, 9.84], [2.08, 1.71, 7.0], [8.58, 0.2, 9.98], [0.19, 2.55, 0.19], [8.76, 8.34, 0.37]], "Ti": [[4.49, 9.13, 8.68], [1.51, 3.4, 7.62], [10.28, 6.3, 7.46], [1.96, 8.32, 5.62], [5.87, 6.06, 8.31], [9.93, 1.58, 9.48], [1.66, 5.07, 5.12], [5.27, 3.5, 9.79], [6.37, 5.4, 4.66], [1.61, 5.99, 2.27], [2.57, 2.02, 5.02]]}}, "density": {"method": "The volume that VASP's r²SCAN+rVV10 gave after the learned potential's quench.", "known_error": "It was 4% from the measured density (root mean square) in 45 oxide glasses and dense films.", "g_per_cm3": 3.76}, "thermal_conductivity": {"method": "Calculated by the harmonic theory of Allen and Feldman, in r²SCAN+rVV10 without spin, by our plane-wave PAW DFT code. That relaxed the cell's atoms again at its volume, to 0.003 eV/Å, and found its force constants by perturbation theory, at 500 eV and Γ. They were interpolated to 4×4×4 wavevectors, with the long-ranged forces of the Born charges. A mode's diffusivity sums its couplings to the others by the heat flux, and we gave that sum's delta function a Gaussian's standard deviation of 1.4 meV, which is four spacings of the lower half of the modes. The modes have Bose–Einstein statistics, and the structure is frozen at every temperature. Anharmonicity, the long free paths of sound waves, any electrons' heat and a film's interfaces are left out.", "known_error": "It usually reads low, and it failed its check on films. For about 55 bulk oxide glasses at room temperature, it gave a median 0.8 of the measured value, and 0.65 to 1.1 for eight in ten. About a quarter of those were measured as diffusivities, which we multiplied by our own heat capacities. For 19 oxide and nitride films the median was 0.8 too, but that range was 0.5 to 1.6, and it predicted the changes between one laboratory's films no better than assuming none. In–Zn and In–Ga–Zn oxides read 0.45 to 0.75, and no oxide of Hf or Zr could be checked. Other temperatures are nearly unchecked, and the cold values can be much lower still, as Si₃N₄'s was at 100 K.", "at_300_k_w_per_m_k": 1.15, "along_x_y_and_z_at_300_k_w_per_m_k": [1.17, 1.2, 1.09], "by_temperature_w_per_m_k": {"100 K": 0.475, "150 K": 0.725, "200 K": 0.913, "250 K": 1.05, "300 K": 1.15, "400 K": 1.28, "500 K": 1.36, "600 K": 1.4}}, "dielectric_response": {"method": "Perturbation theory in r²SCAN+rVV10 by our DFT code, on a shifted 2×2×2 mesh, with the ions' part from the harmonic modes at Γ. One soft mode can dominate that part in a cell.", "known_error": "These weren't themselves checked against measurements. In 356 oxide cells both constants were a median 2% above those of a method in VASP, whose static constant erred by about 25% against measured oxides. That one was 1.6 to 1.8 times too high for five of nine films with much La or Zr, and only 0.4 to 0.6 of the four highest measured constants, those of Nb₂O₅, SrTa₂O₆, LaLuO₃ and a bismuth borate.", "electronic_dielectric_constant": 3.62, "static_dielectric_constant": 13.7, "mean_born_charges_e": {"Al": 2.98, "La": 4.15, "O": -2.12, "Ti": 4.26}}, "run_times": ["r²SCAN+rVV10 relaxation, perturbation theory with a field and Allen–Feldman sums in our DFT code (98 atoms): 441 s on 16 vCPUs (AMD EPYC)."]}